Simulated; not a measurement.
{"formula": "Hf4GeSiC2", "space_group": "P-6m2", "property": "orbital make-up of the electronic states", "method": {"name": "r²SCAN, with Löwdin's projections of the states", "program": "our DFT code", "known_error": "In our tests on 61 crystals, our DFT code and VASP agreed within 0.05 eV on a centre and 1 point on a share nine times in ten, but another choice of orbitals often changes a share by 10 to 60% of itself, and typically moves a centre by 0.1 eV, or by 0.3 for an early metal's d and 0.7 for a metal's p."}, "notes": ["Our DFT code projects the states on free atoms' orbitals, made orthogonal by Löwdin's method, and our own script averages over energy, so counts and shares are approximate.", "A shell's centre is the mean energy of the middle 80% of its filled states, over all its element's atoms, and its marks are the means around their 10% and 90% points. Its count includes its share of the bonds, so a formally empty shell has one too.", "Energies are from the Fermi level, and states are counted down to −17 eV. A shell may have gaps between its marks, so its centre is a mean and needn't be a level. Weight in a distant band can pull a mark far out, and the centre too.", "Densities of states are of both spins, and are converged to about 5%, except beside narrow peaks and in dips. Those at the Fermi level are averaged over about 0.1 eV, so beside a steep edge they take in its tail.", "The rest of the states lies in shells that aren't named, such as most elements' outer s, or in no orbital, as between the atoms. Most metals' empty p shells aren't projected on, so their neighbours' counts and shares take in part of that weight.", "These states are calculated without spin–orbit coupling, which would split Hf 5d."], "values": {"filled_shells": {"Hf 5d": {"electrons_per_atom": 3.0, "centre_eV": null, "lower_mark_eV": null, "upper_mark_eV": -0.7}, "Ge 4s": {"electrons_per_atom": 1.4, "centre_eV": -8.84, "lower_mark_eV": -10.6, "upper_mark_eV": -5.1}, "Ge 4p": {"electrons_per_atom": 2.8, "centre_eV": -3.05, "lower_mark_eV": -6.5, "upper_mark_eV": -1.3}, "Si 3p": {"electrons_per_atom": 2.8, "centre_eV": -3.0, "lower_mark_eV": -6.3, "upper_mark_eV": -1.4}, "C 2p": {"electrons_per_atom": 3.3, "centre_eV": -3.68, "lower_mark_eV": -5.4, "upper_mark_eV": -2.5}}, "states_at_the_fermi_level_per_eV_per_atom": 0.35, "mean_states_per_eV_per_atom_in_ranges_from_the_fermi_level": {"−1.5 to 0 eV": 0.28, "−0.3 to 0 eV": 0.36, "0 to 0.3 eV": 0.3, "0 to 1.5 eV": 0.38}, "shares_at_the_fermi_level_percent": {"Hf 5d": 73, "Si 3p": 8, "Ge 4p": 8, "C 2p": 4, "the rest": 6}, "states_at_the_fermi_level_per_eV_per_atom_of_its_element": {"Hf 5d": 0.51, "Ge 4s": 0.012, "Ge 4p": 0.23, "Si 3p": 0.23, "C 2p": 0.051}}, "structure": {"cell": {"a": 3.282, "c": 13.407}, "sites": [["Hf", "2g", 0, 0, 0.3465], ["Hf", "2h", "1/3", "2/3", 0.1582], ["Ge", "1a", 0, 0, 0], ["Si", "1d", "1/3", "2/3", 0.5], ["C", "2i", "2/3", "1/3", 0.2511]], "relaxed_in": "r²SCAN", "starting_structure": "a calculated one from the Open Quantum Materials Database"}, "ground_state": {"method": "r²SCAN", "program": "our DFT code", "energy_above_hull_meV_per_atom": 86, "magnetic_order": "none"}, "notes_on_the_results": {"notes": ["Part of Hf 5d lies far down, among the s bands, which pull its lower mark down to −8.9 eV, and can pull its centre too, which comes out at −3.32 eV, so neither is given as a value.", "Within 1.5 eV of the Fermi level the density of states, per eV and atom and averaged over about 0.1 eV, is highest (0.44) at +1.30 eV. Within 1.5 eV of the Fermi level it is lowest (0.20) at −0.80 eV."]}, "run_times": {"this_property": ["Our DFT code, r²SCAN single point with density of states (8 atoms, 432 k-points, 2,645-point k-mesh for the density of states): 79 s on 4 vCPUs (AMD EPYC)."]}}